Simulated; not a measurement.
{"formula": "YPdCu", "space_group": "C2/m", "property": "electric field gradients and quadrupole couplings", "method": {"name": "r²SCAN", "program": "our DFT code", "known_error": "In our tests on 74 crystals, 83 quadrupole couplings of various elements lay typically 10% from the measured ones, and within 25% four times in five, though small ones can be far off."}, "notes": ["The gradients are for atoms at rest. Vzz is the tensor's principal value of largest size. A coupling is the size of eQVzz/h, for the isotope's tabulated quadrupole moment Q (Stone, IAEA, INDC(NDS)-0833, 2021).", "The gradient at Pd is what is left of large parts that cancel. In our repeats of gradients over 0.3 × 10²¹ V/m² that passed our other checks, our DFT code's and VASP's sizes differed by over a quarter at 3 of 36 sites of Pd and 12 of 55 of Pt."], "caution": "Some of these results are doubtful; see the notes after them.", "structure": {"cell": {"a": 10.252, "b": 4.25, "c": 6.849, "beta": 131.49}, "sites": [["Y", "4i", 0.0469, 0, 0.2989], ["Pd", "4i", 0.329, 0, 0.2747], ["Cu", "4i", 0.3484, 0, 0.8977]], "relaxed_in": "r²SCAN", "starting_structure": "a calculated one from the Alexandria database"}, "values": {"sites": {"Y": {"Vzz_1e21_V_per_m2": -0.97, "asymmetry": 0.86}, "Pd": {"Vzz_1e21_V_per_m2": -6.09, "asymmetry": 0.9, "isotope": "105Pd", "quadrupole_coupling_size_MHz": 97.2, "highest_NQR_line_MHz": 26.1}, "Cu": {"Vzz_1e21_V_per_m2": 3.65, "asymmetry": 0.26, "Vzz_axis": "at 89° to its shortest bond (to Cu)", "isotope": "63Cu", "quadrupole_coupling_size_MHz": 19.4, "highest_NQR_line_MHz": 9.83}}}, "ground_state": {"method": "r²SCAN", "program": "our DFT code", "energy_above_hull_meV_per_atom": 42, "magnetic_order": "none"}, "notes_on_the_results": {"notes": ["By Löwdin's projections, Cu's d orbitals hold 9.75 electrons, and dxy + dx²−y² − (dxz + dyz)/2 − dz² is 0.00, with z along the axis of Vzz. These counts move charge from anions to cations, so they compare only between sites with like neighbours, and to about 0.03 electron. A positive imbalance makes Vzz more positive, but uneven p orbitals, which aren't counted, often outweigh it.", "At Y and Pd, a coarser mesh of k-points may change the gradient by up to a quarter, or by 0.04 × 10²¹ V/m² where it is small.", "Where the asymmetry is near 1, Vzz's sign and axis say little."]}, "run_times": {"this_property": ["Our DFT code, r²SCAN single point with electric field gradients, 2 runs (6 atoms): 18 s (1,792 k-points) and 33 s (3,456 k-points) on 16 vCPUs.", "Our DFT code, r²SCAN single point (6 atoms, 768 k-points): 40 s on 4 vCPUs (Intel Xeon).", "Together these used 16 vCPU-minutes."]}}